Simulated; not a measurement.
{"formula": "Ti5In4", "space_group": "I4/mmm", "property": "Bader charges", "method": {"name": "r²SCAN, with Bader's analysis of the density", "program": "our DFT code", "known_error": "In our tests on over 100 crystals, our DFT code's and VASP's mean charges of an element differed by 0.01 e in the median, and by about 0.3 e at most, in perchlorates, where our DFT code's match a calculation with all the electrons."}, "notes": ["Sites are numbered by element in the order of the structure's list, and are given only where an element's atoms differ by 0.05 e or more.", "A range is over the atoms of one site, which the magnetic order or its distortion makes unlike.", "A Bader charge is not an oxidation state: in a salt it's usually smaller, and in an alloy it also counts how the atoms share the space.", "Our own script averages the atoms' charges, and gives any maximum of the density on a bond between two like atoms of a non-metal or metalloid to those atoms.", "Electrons between the atoms, as in an electride, count as an atom's unless the density has a maximum there."], "caution": "The crystal's structure or ground state is in some doubt; see the notes after the results.", "structure": {"cell": {"a": 10.171, "c": 3.318}, "sites": [["Ti", "2a", 0, 0, 0], ["Ti", "8i", 0.3422, 0, 0], ["In", "8h", 0.333, 0.333, 0]], "relaxed_in": "r²SCAN", "starting_structure": "a calculated one from the Alexandria database"}, "values": {"mean_charges_e": {"Ti": 0.6, "In": -0.75}, "charges_of_unlike_sites_e": {"Ti1": 0.87, "Ti2": {"from": 0.5, "to": 0.57}}, "mean_basin_volumes_Å3": {"Ti": 15.0, "In": 24.1}}, "ground_state": {"method": "r²SCAN", "program": "our DFT code", "energy_above_hull_meV_per_atom": 76, "magnetic_order": "antiferromagnetic"}, "notes_on_the_results": {"notes": ["The remaining notes are on the crystal's structure and ground state.", "DFT often gives a metal weak moments that the real one lacks, so this one's may not be real.", "In its magnetic order, a distortion strains the crystal by up to 0.7% and shifts atoms by up to 0.04 Å, which is averaged out in the structure that is given."]}, "run_times": {"this_property": ["Our DFT code, r²SCAN single point with Bader charges (18 atoms, 324 k-points, spin-polarised): 2.0 min on 16 vCPUs (AMD EPYC)."]}}